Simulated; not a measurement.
{"formula": "Y2Mo4O15", "space_group": "P2_1/c", "property": "relaxed structure and ground state", "method": {"name": "PBEsol", "program": "VASP 6.6.1", "in_general": "The crystal is relaxed with density functional theory in VASP, a plane-wave PAW code, using PBEsol, a GGA functional, with spin. DFT starts from a learned potential's guess (PET-MAD or PET-OMat) where that lies near the starting structure, and from the starting structure too where the guess goes far. A few collinear magnetic orders are tried wherever a moment survives, and the relaxation keeps the starting symmetry unless such an order lowers it. All this is at 0 K, for perfectly ordered crystals, without zero-point energy, spin–orbit coupling, a Hubbard U or long-range dispersion forces. VASP gives the energies, forces and stresses, and our own optimiser moves the atoms and the cell, with the stress corrected for the finite cutoff."}, "values": {"volume_Å3_per_atom": 15.8, "density_g_per_cm3": 4.01, "formation_energy_eV_per_atom": -2.466, "band_gap_eV": 3.32, "least_direct_gap_eV": 3.39, "magnetic_order": "none"}, "structure": {"cell": {"a": 6.765, "b": 9.594, "c": 10.594, "beta": 105.15}, "sites": [["Y", "4e", 0.2902, 0.0239, 0.7251], ["Mo", "4e", 0.1169, 0.0958, 0.1555], ["Mo", "4e", 0.4184, 0.7441, 0.9891], ["O", "2a", 0, 0, 0], ["O", "4e", 0.0504, 0.028, 0.2924], ["O", "4e", 0.1124, 0.2224, 0.6486], ["O", "4e", 0.2518, 0.6347, 0.3838], ["O", "4e", 0.2818, 0.6513, 0.0824], ["O", "4e", 0.3764, 0.055, 0.1819], ["O", "4e", 0.3811, 0.166, 0.9014], ["O", "4e", 0.4777, 0.1278, 0.6041]], "relaxed_in": "PBEsol", "starting_structure": "a measured one from the Crystallography Open Database", "before_relaxation": {"space_group": "P2_1/c", "cell": {"a": 6.819, "b": 9.591, "c": 10.53, "beta": 105.59}, "sites": [["Y", "4e", 0.2874, 0.023, 0.7232], ["Mo", "4e", 0.1211, 0.0951, 0.1561], ["Mo", "4e", 0.4183, 0.7432, 0.9887], ["O", "2a", 0, 0, 0], ["O", "4e", 0.0547, 0.028, 0.2933], ["O", "4e", 0.1112, 0.2242, 0.6464], ["O", "4e", 0.2545, 0.6345, 0.3824], ["O", "4e", 0.2776, 0.6528, 0.0796], ["O", "4e", 0.3781, 0.0569, 0.1832], ["O", "4e", 0.3824, 0.1682, 0.8995], ["O", "4e", 0.4782, 0.127, 0.6028]]}}, "measured": ["Measured at an unlisted temperature: a = 6.819 Å, b = 9.591 Å, c = 10.530 Å and β = 105.59° (Laufer et al., New Journal of Chemistry, 2013; COD 7054112). The relaxed volume is 0.1% larger. In the measured cell, the relaxed fractional coordinates put every atom within 0.04 Å of its measured place."], "notes_on_the_results": {"notes": ["Relaxed Y₂Mo₄O₁₅: space group P2_1/c, 42 atoms in the primitive cell, 15.80 Å³ per atom, 4.01 g/cm³", "Neighbours: Y has 7 O at 2.25 to 2.34 Å. Mo1 has 5 O (3 at 1.75, 1 at 1.87 and 1 at 2.45 Å). Mo2 has 4 O (1 at 1.75, 2 at 1.76 and 1 at 1.79 Å) [MoO₄ tetrahedron]. O1 has 2 Mo at 1.87 Å (180° apart). O2, O3, O5, O6, O7 and O8 have 1 Mo at 1.75 to 1.76 Å and 1 Y at 2.25 to 2.34 Å. O4 has 2 Mo at 1.79 and 2.45 Å and 1 Y at 2.33 Å. The shortest Y–Mo distance is 3.51 Å and Mo–Mo 3.74 Å.", "Formation energy: −2.466 eV per atom, from hcp Y (space group P6_3/mmc), bcc Mo (space group Im-3m) and O₂ molecules.", "Magnetism: no moments survive from a start with parallel spins.", "Band gap (PBEsol): 3.32 eV, indirect, from the zone-boundary point k = (0.5, 0, 0) to Γ. The least direct gap is 3.39 eV, at the zone-boundary point k = (0.5, 0, 0). Here k is in the reciprocal axes of the conventional cell."]}, "run_times": {"this_calculation": ["The learned potential PET-MAD, first guess at the structure, which DFT may not use (42 atoms): 17 s on 4 vCPUs (AMD EPYC).", "VASP, PBEsol single point, 2 runs (42 atoms): 10 min (36 k-points) and 16 min (12 k-points, spin-polarised, light settings) on 32 vCPUs (AMD EPYC).", "The learned potential PET-OMat, finite-difference Hessian to precondition DFT's relaxation (42 atoms): 16 s on 4 vCPUs (Intel Xeon).", "VASP, PBEsol relaxation (42 atoms, 12 k-points, 10 steps): 26 min on 32 vCPUs (AMD EPYC).", "VASP, PBEsol single point with band energies (42 atoms, 20 k-points, bands at 56 k-points): 20 min on 32 vCPUs (AMD EPYC).", "Together these used 39 vCPU-hours."]}}